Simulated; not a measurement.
{"formula": "YTaON2", "space_group": "Pnma", "property": "electric field gradients and quadrupole couplings", "method": {"name": "r²SCAN", "program": "dft", "known_error": "In our tests on 74 crystals, 83 quadrupole couplings of various elements lay typically 10% from the measured ones, and within 25% four times in five, though small ones can be far off."}, "notes": ["The gradients are for atoms at rest. Vzz is the tensor's principal value of largest size. A coupling is the size of eQVzz/h, for the isotope's tabulated quadrupole moment Q (Stone, IAEA, INDC(NDS)-0833, 2021).", "Spin–orbit coupling is left out, which can move the gradients at and beside Ta. In our tests it moved some heavy elements' by next to nothing, and Bi's in Bi₂Se₃ by over half.", "The remaining notes are on the crystal's structure and ground state.", "The gap in r²SCAN is typically 20 to 30% too narrow, by our tests.", "With spin–orbit coupling a gap in r²SCAN is usually too narrow, so it needn't be nearer the real one than the gap without."], "caution": "Some of these results are doubtful; see the notes after them.", "values": {"sites": {"Y": {"Vzz_1e21_V_per_m2": -3.74, "asymmetry": 0.23}, "Ta": {"Vzz_1e21_V_per_m2": 35.6, "asymmetry": 0.23, "isotope": "181Ta", "quadrupole_coupling_size_MHz": 2730, "highest_NQR_line_MHz": 582}, "O": {"Vzz_1e21_V_per_m2": 2.3, "asymmetry": 0.87, "isotope": "17O", "quadrupole_coupling_size_MHz": 1.42, "highest_NQR_line_MHz": 0.384}, "N": {"Vzz_1e21_V_per_m2": 2.43, "asymmetry": 0.65, "Vzz_axis": "at 87° to its shortest bond (to Ta)", "isotope": "14N", "quadrupole_coupling_size_MHz": 1.2, "highest_NQR_line_MHz": 1.09}}}, "structure": {"cell": {"a": 5.697, "b": 7.809, "c": 5.507}, "sites": [["Y", "4c", 0.0545, 0.25, 0.4768], ["Ta", "4a", 0, 0, 0], ["O", "4c", 0.4642, 0.25, 0.6137], ["N", "8d", 0.2087, 0.5588, 0.7078]], "relaxed_in": "r²SCAN", "starting_structure": "a calculated one from the Open Quantum Materials Database"}, "ground_state": {"method": "r²SCAN", "program": "dft", "energy_above_hull_meV_per_atom": 51, "magnetic_order": "none"}, "notes_on_the_results": {"notes": ["By Löwdin's projections, N's p orbital along the axis of Vzz holds 1.38 electrons, and the two across it 1.45 each on average. These counts move charge from anions to cations, so they compare only between sites with like neighbours, and to about 0.03 electron. In our tests an imbalance of under 0.2 electron followed the gradient poorly.", "Where the asymmetry is near 1, Vzz's sign and axis say little.", "The remaining notes are on the crystal's structure and ground state.", "Another structure of this formula, one built by analogy with a form of LaTaON₂, in space group P1, lies 48 meV per atom below the crystal."]}, "run_times": {"this_property": ["r²SCAN single point with electric field gradients (20 atoms, 150 k-points): 19 s on 4 vCPUs (Intel Xeon).", "r²SCAN single point (20 atoms, 150 k-points): 29 s on 4 vCPUs (Intel Xeon).", "Together these used 3.2 vCPU-minutes."]}}